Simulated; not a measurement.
{"formula": "MnAu4Zn5", "space_group": "P4/mmm", "property": "plasma frequency and Fermi velocity", "method": {"name": "r²SCAN", "program": "The DFT code and BoltzTraP2 26.3.1", "known_error": "In our tests on 28 metals, its plasma frequencies missed the measured ones by 13% in the median and were mostly too high, most of all in the magnets Fe and FeSn, at 1.7 and 2.6 times the measured."}, "notes": ["BoltzTraP2 interpolated the bands from 462 irreducible k-points. The sums over the Fermi surface are at 300 K, without spin–orbit coupling. The plasma frequency is Drude's, unscreened. All electrons are taken to have one mean free path λ, which isn't calculated. Correlations that make electrons heavier are left out.", "These are the figures of the magnetic order that is given, and can change much with that order.", "The remaining notes are on the crystal's structure and ground state.", "r²SCAN can give a metal moments that are too large, or that the real one lacks, and can choose the wrong order."], "values": {"plasma_frequency_eV": 5.9, "rms_fermi_velocity_1e5_m_per_s": 9.58, "resistivity_times_mean_free_path_1e-16_ohm_m2": 14.1, "lowest_plasma_frequency_eV": 3.73, "highest_plasma_frequency_eV": 6.72, "resistivity_times_mean_free_path_along_best_axis_1e-16_ohm_m2": 11.1, "resistivity_times_mean_free_path_along_worst_axis_1e-16_ohm_m2": 30.6}, "structure": {"cell": {"a": 3.218, "c": 14.863}, "sites": [["Mn", "1a", 0, 0, 0], ["Au", "2g", 0, 0, 0.1923], ["Au", "2g", 0, 0, 0.3969], ["Zn", "1d", 0.5, 0.5, 0.5], ["Zn", "2h", 0.5, 0.5, 0.096], ["Zn", "2h", 0.5, 0.5, 0.2968]], "relaxed_in": "r²SCAN", "starting_structure": "a calculated one from the Alexandria database"}, "ground_state": {"method": "r²SCAN", "program": "dft", "energy_above_hull_meV_per_atom": 36, "magnetic_order": "antiferromagnetic"}, "notes_on_the_results": {"notes": ["The plasma frequency is 6.72 eV in the ab plane and 3.73 along c, with a root mean square of 5.90. On their own k-mesh, these sums have 0.22 states per eV and atom at the Fermi level.", "The resistivity times λ is 11.1 × 10⁻¹⁶ Ω m² in the ab plane and 30.6 along c, with a harmonic mean of 14.1."]}, "run_times": {"this_property": ["r²SCAN single point with band energies, 8 runs (20 atoms, 288 k-points, spin-polarised): from 23 s (bands at 40 k-points) to 2.3 min (bands at 320 k-points) on 16 vCPUs (AMD EPYC), summing to 12 min.", "BoltzTraP2, band interpolation and Boltzmann transport, 4 runs (20 atoms, 18 bands): from 16 s (40 irreducible k-points) to 23 s (462 irreducible k-points) on 4 vCPUs (AMD EPYC), summing to 72 s.", "Together these used 3.2 vCPU-hours."]}}